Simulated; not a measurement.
{"formula": "Sr2InF7", "space_group": "P2_1/c", "property": "Seebeck coefficient against doping and temperature", "of": {"carriers": "holes"}, "method": {"name": "Boltzmann equation at a constant relaxation time, on r²SCAN's bands with spin–orbit coupling", "program": "The DFT code and BoltzTraP2 26.3.1", "known_error": "In our only tests with gaps over 1 eV in r²SCAN, on three oxides and TiCoSb, whose gaps reach 2.2 eV, it fell short of all 14 measured coefficients, typically by a third. Our checks add no k-points between the lines that a note describes, so a value can occasionally be off by several times what they show, above all where many bands cross near an edge, as in a supercell."}, "notes": ["Each mass is that of one parabolic band with as many holes and the same conductivity or Seebeck coefficient.", "The values without an axis are for grains of all orientations side by side. In so low a symmetry the axes are the conductivity's principal ones, which are found anew at each doping and temperature.", "While one sign of carrier conducts, the coefficient depends on how the relaxation time changes with energy, and not on its length. The second set of values has scattering in proportion to the density of states, which in doped crystals missed measurements by more, nearly always falling short, and sometimes had the wrong sign.", "Doping only moves the Fermi level in the static crystal's bands, which is crude at 10²¹ per cm³. Phonon drag and polarons are left out, and whether the crystal can be so doped or so heated isn't calculated.", "The remaining notes are on the crystal's structure and ground state.", "The gap of a halide in r²SCAN is typically 25 to 35% too narrow, by our tests."], "caution": "Some of these results are doubtful; see the notes after them.", "values": {"net_doping_per_cm3": [1e+18, 1e+19, 1e+20, 1e+21], "seebeck_coefficient_microvolt_per_K": {"300 K": [833, 635, 437, 239], "600 K": [866, 667, 469, 268], "900 K": [910, 711, 513, 315]}, "seebeck_coefficient_with_scattering_by_density_of_states_microvolt_per_K": {"300 K": [849, 651, 453, 258], "600 K": [874, 675, 477, 276], "900 K": [899, 701, 502, 303]}, "seebeck_coefficient_by_axis_microvolt_per_K": {"best conducting": {"300 K": [823, 624, 426, null], "600 K": [null, null, null, null], "900 K": [957, 758, 560, 364]}, "second": {"300 K": [842, 644, 447, 262], "600 K": [891, 693, 494, 294], "900 K": [null, null, null, null]}, "third": {"300 K": [841, 643, 442, 231], "600 K": [853, 655, 456, 255], "900 K": [882, 684, 485, 286]}}, "conductivity_over_relaxation_time_1e18_per_ohm_m_s": {"300 K": [0.00035, 0.0035, 0.035, 0.33], "600 K": [0.00025, 0.0025, 0.025, 0.25], "900 K": [0.00022, 0.0022, 0.022, 0.21]}, "conductivity_over_relaxation_time_by_axis_1e18_per_ohm_m_s": {"best conducting": {"300 K": [0.00046, 0.0046, 0.046, null], "600 K": [null, null, null, null], "900 K": [0.00026, 0.0026, 0.026, 0.26]}, "second": {"300 K": [0.00031, 0.0031, 0.031, 0.3], "600 K": [0.00026, 0.0026, 0.026, 0.26], "900 K": [null, null, null, null]}, "third": {"300 K": [0.00029, 0.0029, 0.029, 0.27], "600 K": [0.0002, 0.002, 0.019, 0.19], "900 K": [0.00015, 0.0015, 0.015, 0.15]}}, "fermi_level_below_the_valence_band_top_eV": {"300 K": [-0.21, -0.15, -0.09, -0.03], "600 K": [-0.45, -0.33, -0.21, -0.09], "900 K": [-0.7, -0.52, -0.34, -0.16]}, "conductivity_mass_in_electron_masses": {"300 K": [80, 80, 81, 86], "600 K": [110, 110, 110, 110], "900 K": [130, 130, 130, 130]}, "seebeck_mass_in_electron_masses": {"300 K": [14, 14, 14, 13], "600 K": [8.9, 8.9, 8.9, 8.5], "900 K": [8.4, 8.4, 8.4, 8.3]}, "highest_power_factor_over_relaxation_time_1e10_W_per_m_K2_s": {"300 K": 1.9, "600 K": 1.8, "900 K": 2.1}, "doping_at_that_power_factor_per_cm3": {"300 K": 1e+21, "600 K": 1e+21, "900 K": 1e+21}, "seebeck_coefficient_at_that_power_factor_microvolt_per_K": {"300 K": 239, "600 K": 268, "900 K": 315}, "gap_of_these_bands_eV": 6.04}, "structure": {"cell": {"a": 5.46, "b": 12.288, "c": 8.302, "beta": 90.65}, "sites": [["Sr", "4e", 0.2366, 0.0622, 0.3244], ["Sr", "4e", 0.2359, 0.7211, 0.4457], ["In", "4e", 0.2795, 0.1251, 0.7874], ["F", "4e", 0.0126, 0.2448, 0.3065], ["F", "4e", 0.0139, 0.1043, 0.5899], ["F", "4e", 0.2003, 0.5419, 0.2879], ["F", "4e", 0.2079, 0.1414, 0.0348], ["F", "4e", 0.368, 0.5729, 0.6256], ["F", "4e", 0.4941, 0.1042, 0.5745], ["F", "4e", 0.4947, 0.229, 0.2981]], "relaxed_in": "r²SCAN", "starting_structure": "a measured one from the Crystallography Open Database"}, "ground_state": {"method": "r²SCAN", "program": "dft", "energy_above_hull_meV_per_atom": 0, "magnetic_order": "none"}, "notes_on_the_results": {"notes": ["The holes are so heavy that they may hop rather than move in bands, which the calculation assumes.", "The bands have a gap of 6.04 eV, against a gap of 6.03 eV without spin–orbit coupling.", "The sums count the calculated bands' states within 1.2 eV of the band edges, with BoltzTraP2's limit on the Fermi function's argument (fd._FD_XMAX) set to 60. For the second set, our script finds the mean squared velocity at each energy in bins of 0.005 meV, on up to eight randomly shifted k-meshes.", "BoltzTraP2 interpolated the bands from 294 k-points that symmetry leaves distinct, and misses further points near the edges by about 1 meV. The crystal's lattice planes lie up to 12.3 Å apart, so each k-point near a band edge was put on a line of 12 across the zone, at right angles to those planes. As a check, the sums were repeated with lines of half as many, and with a Fourier series that is smoother from one line to the next, each time with other random shifts. That changes the given tables of Seebeck coefficients and conductivities by 5% or less, with a coefficient's size taken as at least 86 μV/K and at most 500. Any that it changes by over 5%, or doesn't give, is null, as is an axis's coefficient wherever its conductivity is. So is any mass or power factor that rests on one, or itself changes by over 10%, or whose best doping isn't settled.", "The highest power factor is sought among the dopings of 10¹⁷ to 10²¹ per cm³ that give the coefficient the carriers' own sign, and leave the Fermi level within 0.5 eV of the gap. At 300, 600 and 900 K it is still rising at one of those limits."]}, "run_times": {"this_property": ["r²SCAN+SOC single point with band energies, 3 runs (40 atoms, 24 k-points): from 38 s (bands at 27 k-points) to 2.7 min (bands at 73 k-points) on 16 vCPUs, summing to 5.1 min.", "r²SCAN+SOC single point with band energies, 2 runs (40 atoms, 24 k-points, bands at 101 k-points): 4.4 to 6.3 min each on 16 vCPUs (Intel Xeon).", "BoltzTraP2, band interpolation and Boltzmann transport, 3 runs (40 atoms, 50 bands): from 38 s to 50 s (both of those: 294 irreducible k-points) on 4 vCPUs (Intel Xeon), summing to 2.1 min.", "Together these used 4.4 vCPU-hours."]}}